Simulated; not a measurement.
{"formula": "PdSeO4", "space_group": "C2/c", "property": "surface energy and band edges", "of": {"face": "(0 2 1)", "termination": "O, with half a plane of Pd at 0.12 Å and Se at 0.41 Å beneath it as cut"}, "method": {"name": "r²SCAN on a slab, with HSE06 for the band edges that are marked so", "program": "dft", "known_error": "In our tests on ten faces, ionisation energies were on average 0.4 eV off in HSE06 and 0.8 in r²SCAN, and up to 1.1 and 1.7 too low (MgO), and seven faces' affinities 0.3 and 0.4 eV off on average, and up to 0.9 and 1.2; the surface energy is untested."}, "notes": ["The band edges given are the crystal's own.", "Broken Se–O bonds may be left dangling, and a face that rebonds can have a far lower energy and other band edges.", "The surface stress is rough: in our test on one face of a metal, it went from 0.8 to 1.9 N/m with the mesh and the thickness.", "The cut isn't flat, but goes round some atoms.", "The cut breaks 3.0 Pd–O (2.01 to 2.02 Å) and 3.0 Se–O (1.66 Å) bonds per nm², for the two new faces together.", "The slab is bare and stoichiometric. A learned potential (PET-OMat) chose its cut and starting positions, from which r²SCAN relaxed it, with its middle held. A reconstruction may have been missed.", "The remaining notes are on the crystal's structure and ground state.", "In our tests on compounds of Rh, Ir, Pd, Pt or Au with oxygen or a halogen, the gap in r²SCAN was typically 30 to 50% narrower than HSE06's, which may itself be too wide."], "caution": "Some of these results are doubtful; see the notes after them.", "structure": {"cell": {"a": 7.961, "b": 5.883, "c": 7.925, "beta": 96.81}, "sites": [["Pd", "4c", 0.25, 0.25, 0], ["Se", "4e", 0, 0.0712, 0.25], ["O", "8f", 0.0186, 0.2311, 0.0799], ["O", "8f", 0.1766, 0.0809, 0.7827]], "relaxed_in": "r²SCAN", "starting_structure": "a calculated one from the Materials Project", "slab": {"atoms": 144, "thickness_A": 16.5, "surface_cell": {"a": 8.93, "b": 15.38, "gamma": 76.8}}}, "values": {"surface_energy_J_per_m2": 0.49, "ionisation_energy_eV": 7.38, "electron_affinity_eV": 5.7, "ionisation_energy_hse06_eV": 8.16, "electron_affinity_hse06_eV": 4.85, "work_function_eV": 7.28, "gap_at_face_eV": 0.0, "tensile_surface_stress_averaged_over_directions_N_per_m": 0.2, "outer_atoms_move_out_from_slab_middle_A": {"O": {"least": -0.01, "greatest": 1.05}}}, "ground_state": {"method": "r²SCAN", "program": "dft", "energy_above_hull_meV_per_atom": 77, "magnetic_order": "none"}, "notes_on_the_results": {"notes": ["Relaxing forms new Se–O bonds of 1.70 Å in place of severed ones.", "It moves O atoms by up to 2.8 Å, so the values are of a face that has rearranged, and may no longer end as it was cut.", "The face has states of its own at the Fermi level. Moments or a larger reconstruction could open a gap and lower the energy.", "HSE06 was run on a mesh that is coarse for a slab with no gap, so its band edges are less sure.", "The remaining notes are on the crystal's structure and ground state.", "Learned potentials relaxed some other structures of this formula and put them higher, and DFT didn't calculate them, so one may still be lower."]}, "run_times": {"this_property": ["The learned potential PET-OMat, first guess at the structure, which DFT may not use (12 atoms): 10 s on 4 vCPUs (AMD EPYC).", "The learned potential PET-OMat, screening and relaxations of candidate slabs, 3 runs (at most 128 atoms): from 1.8 min (1 face) to 12 min (14 faces) on 16 vCPUs, summing to 17 min.", "r²SCAN relaxation in a fixed cell, 9 runs (cell with vacuum): from 33 s (36 atoms, 8 k-points, 6 steps) to 6.6 min (144 atoms, 15 k-points, 7 steps) on 16 vCPUs (AMD EPYC), summing to 19 min.", "r²SCAN single point, 13 runs: from 10 s (24 atoms, 54 k-points) to 6.6 min (144 atoms, 28 k-points, cell with vacuum) on 16 vCPUs (AMD EPYC), summing to 16 min.", "r²SCAN single point, 2 runs: 19 s (12 atoms, 90 k-points) and 30 s (36 atoms, 6 k-points, cell with vacuum) on 4 vCPUs (AMD EPYC).", "r²SCAN single point with band energies, 4 runs (cell with vacuum): from 54 s (60 atoms, 15 k-points, bands at 29 k-points) to 8.3 min (144 atoms, 28 k-points, bands at 17 k-points) on 16 vCPUs (AMD EPYC), summing to 13 min.", "r²SCAN single point with band energies (12 atoms, 48 k-points, bands at 1 k-point): 8 s on 4 vCPUs (AMD EPYC).", "HSE06 single point with band energies (12 atoms, 48 k-points, bands at 6 k-points): 28 s on 16 vCPUs (AMD EPYC).", "HSE06 single point, 2 runs (cell with vacuum): 29 min (72 atoms, 4 k-points) and 1.8 h (96 atoms, 6 k-points) on 32 vCPUs (AMD EPYC).", "HSE06 single point, 2 runs (36 atoms, 6 k-points, cell with vacuum): 9.0 to 18 min each on 16 vCPUs (AMD EPYC).", "Together these used 98 vCPU-hours.", "These runs were for 4 cuts of its faces together."]}}